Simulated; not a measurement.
{"formula": "LaMg5Ni", "space_group": "Cmcm", "property": "optical response and colour of a metal", "method": {"name": "r²SCAN", "program": "dft", "known_error": "In our tests on 21 metals, its reflectance near 633 nm missed the measured one by 4 percentage points in the median, but by 19 to 28 in copper, TiN and AuAl₂, and in an earlier test by 38 in VN."}, "notes": ["The spectrum is that of independent particles, without local fields or spin–orbit coupling. The free electrons' damping isn't calculated, but taken as 0.1 eV. The transitions between bands are smeared by 0.1 eV, and their lifetimes, which would smooth peaks and dips, are left out.", "A reflectance is a flat surface's at normal incidence, and the colour is that of its mirror reflection in daylight. They and ε are means over polarisations. The film is free-standing and has that mean ε, and the sunlight is AM1.5G. The sphere is far smaller than the wavelength, and a value for a range is a mean over photon energy.", "r²SCAN misplaces the f levels of La, so the transitions from or to them are unreliable.", "The lowest plasmon is taken as the first energy at which ε₁ rises through zero with an ε₂ under 2, or under 5 if that zero is sharp. The strongest peak of energy loss can lie far higher. Over 8 eV ε₁ often grazes zero, so the plasmon can be many eV wide, and another zero could have counted. Its energy hasn't been tested against measurement."], "structure": {"cell": {"a": 4.626, "b": 9.94, "c": 13.598}, "sites": [["La", "4c", 0, 0.1087, 0.25], ["Mg", "4a", 0, 0, 0], ["Mg", "8f", 0, 0.2871, 0.5758], ["Mg", "8f", 0, 0.4059, 0.1392], ["Ni", "4c", 0, 0.8428, 0.25]], "relaxed_in": "r²SCAN", "starting_structure": "a guess, made by putting other elements into another crystal's structure, and relaxing or resizing it with learned potentials"}, "values": {"unscreened_plasma_energy_of_free_electrons_eV": 2.92, "least_unscreened_plasma_energy_over_polarisations_eV": 1.91, "polarisation_of_plasmon_and_onset": "along a", "lowest_plasmon_eV": 11.39, "interband_onset_eV": null, "reflectance_percent": {"450 nm": 66, "550 nm": 65, "633 nm": 66, "650 nm": 66}, "permittivity_at_633_nm": {"ε1": -11, "ε2": 22}, "interband_ε2": {"0.5 eV": 82, "0.75 eV": 75, "1 eV": 47, "1.25 eV": 45, "1.5 eV": 34, "2 eV": 21, "3 eV": 10, "5 eV": 3.0}, "plasmonic_quality_−ε1/ε2_at_633_nm": 0.5, "colour_CIELAB": {"L*": 85, "a*": 0, "b*": -1, "C*": 1}, "sunlight_absorbed_by_an_opaque_piece_percent": 32, "daylight_through_a_10_nm_film_percent": 21, "width_of_hyperbolic_range_eV": 0.0, "absorption_of_a_small_sphere_in_water_um2_per_um3": {"400 to 700 nm": 16, "700 to 1350 nm": 3.7}, "mean_interband_ε2_from_800_to_2500_nm": 56}, "ground_state": {"method": "r²SCAN", "program": "dft", "energy_above_hull_meV_per_atom": 7, "magnetic_order": "none"}, "notes_on_the_results": {"notes": ["The free electrons' plasma energy is 2.92 eV (4.0 along a, 1.9 along b and 2.5 along c). The plasmon is given for light polarised along a, where the crystal conducts best. With the transitions between bands, the lowest plasmon lies at 11.39 eV, where that polarisation's ε₁ rises through zero and ε₂, with the free electrons' part, is 0.31.", "For light polarised along a, the ε₂ of the transitions between bands is already over 1 at 0.3 eV, the lowest energy that is looked at, so no onset is given. A clear window, in which it stays under 1 just above the plasmon, is looked for only where the plasmon lies under 5 eV.", "At 633 nm, depending on the polarisation, it reflects 63% along a, 69% along b and 65% along c, a contrast of 6 points.", "The absorption of a small sphere of it in water has no strong, clear peak between 0.5 and 5 eV, but rises to 165 μm² per μm³ by 5 eV. The sphere's plasmon needs ε₁ near −3.5 and a small ε₂.", "From 0.3 eV, the lowest energy that is looked at, to 1.20 eV, ε₁ is negative for one polarisation and positive for another. But to count as hyperbolic it has to be larger in size than ε₂ in both, and no such range is 0.05 eV wide. Within that stretch it comes nearest at 0.42 eV, where ε is −52 + 109i along a, 48 + 100i along b and 11 + 79i along c."]}, "run_times": {"this_property": ["r²SCAN single point with independent-particle optics (14 atoms, 240 k-points, 120-point k-mesh for the optics, 202 bands, k·p interpolation between the k-points): 67 s on 16 vCPUs (AMD EPYC)."]}}